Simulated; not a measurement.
{"formula": "CrTa3(PO4)6", "space_group": "R3", "property": "orbital make-up of the electronic states", "method": {"name": "r²SCAN+U (U = 1 eV on Cr), with Löwdin's projections of the states", "program": "our DFT code", "known_error": "In our tests on eleven compounds of Cr to Ni, VASP's U, which acts on other orbitals than our DFT code's, gave the d states 1 to 9 points more of the valence edge, in one made the lowest empty state another band's, and moved the d states' centre up by up to 0.4 eV and the anion's p down by up to 0.6 in the five where those were compared, while another choice of orbitals often changes a share by 10 to 60% of itself."}, "notes": ["Our DFT code projects the states on free atoms' orbitals, made orthogonal by Löwdin's method, and our own script averages over energy, so counts and shares are approximate.", "A shell's centre is the mean energy of the middle 80% of its filled states, over all its element's atoms, and its marks are the means around their 10% and 90% points. Its count includes its share of the bonds, so a formally empty shell has one too.", "What a shell has below the lowest energy that is counted, as in the 2s bands of N, O and F, is left out, so its count can be short.", "Energies are from the valence-band top, and states are counted down to −12 eV. A shell may have gaps between its marks, so its centre is a mean and needn't be a level. Weight in a distant band can pull a mark far out, and the centre too.", "The U lowers the filled states of the shell that it acts on and raises the empty ones, so these figures depend on its size.", "The shares of the highest filled and the lowest empty state are means over any states that are degenerate with them. Those within 0.3 eV can differ, since a flatter band nearby can outweigh that state.", "The rest of the states lies in shells that aren't named, such as most elements' outer s, or in no orbital, as between the atoms. Most metals' empty p shells aren't projected on, so their neighbours' counts and shares take in part of that weight.", "These states are calculated without spin–orbit coupling, which would split Ta 5d.", "The remaining notes are on the crystal's structure and ground state.", "In our tests on oxides, the gap in r²SCAN with a U missed measured ones by 0.5 eV on average, and was about as often too wide as too narrow.", "r²SCAN+U can choose the wrong magnetic order, or give one to a crystal that really has none."], "caution": "The crystal's structure or ground state is in some doubt; see the notes after the results.", "values": {"filled_shells": {"Cr 3d": {"electrons_per_atom": 4.0, "centre_eV": -1.96, "lower_mark_eV": -5.8, "upper_mark_eV": 0.0}, "Ta 5d": {"electrons_per_atom": 2.3, "centre_eV": -5.55, "lower_mark_eV": -9.3, "upper_mark_eV": -2.7}, "P 3p": {"electrons_per_atom": 1.0, "centre_eV": -6.02, "lower_mark_eV": -7.9, "upper_mark_eV": -2.8}, "O 2p": {"electrons_per_atom": 5.0, "centre_eV": -3.77, "lower_mark_eV": -7.6, "upper_mark_eV": -1.3}}, "shares_within_0.3_eV_of_the_valence_band_top_percent": {"Cr 3d": 57, "O 2p": 37, "P 3p": 2, "Ta 5d": 1, "the rest": 4}, "shares_within_0.3_eV_of_the_conduction_band_bottom_percent": {"Ta 5d": 68, "O 2p": 16, "P 3p": 6, "Cr 3d": 3, "the rest": 7}, "shares_of_the_highest_filled_state_percent": {"Cr 3d": 55, "O 2p": 39, "P 3p": 2, "Ta 5d": 1, "the rest": 3}, "shares_of_the_lowest_empty_state_percent": {"Ta 5d": 63, "O 2p": 13, "Cr 3d": 8, "P 3p": 7, "the rest": 9}, "other_spins_edge_below_the_valence_band_top_eV": 0.83, "other_spins_edge_above_the_conduction_band_bottom_eV": 0.03, "top_and_bottom_have_opposite_spins": false}, "structure": {"cell": {"a": 8.597, "c": 22.245}, "sites": [["Cr", "3a", 0, 0, 0.0007], ["Ta", "3a", 0, 0, 0.2158], ["Ta", "3a", 0, 0, 0.4986], ["Ta", "3a", 0, 0, 0.7132], ["P", "9b", 0.0041, 0.2795, 0.104], ["P", "9b", 0.0078, 0.7176, 0.6073], ["O", "9b", 0.0115, 0.8194, 0.2649], ["O", "9b", 0.0155, 0.8235, 0.5504], ["O", "9b", 0.0492, 0.2107, 0.7608], ["O", "9b", 0.0576, 0.2098, 0.0511], ["O", "9b", 0.1525, 0.4749, 0.1158], ["O", "9b", 0.1608, 0.4725, 0.8289], ["O", "9b", 0.1818, 0.7223, 0.6156], ["O", "9b", 0.1749, 0.7113, 0.3272]], "relaxed_in": "r²SCAN+U (U = 1 eV on Cr)", "starting_structure": "a guess, made by putting other elements into another crystal's structure, and relaxing or resizing it with learned potentials"}, "ground_state": {"method": "r²SCAN+U", "program": "our DFT code", "energy_above_hull_meV_per_atom": 0, "magnetic_order": "ferromagnetic", "kind_of_order_is_decided_in_this_method": false}, "notes_on_the_results": {"notes": ["The remaining notes are on the crystal's structure and ground state.", "The magnetic order is undecided, since the lowest states are too close to rank with confidence. The spins lie 8.6 Å or more apart and hardly couple, so they would be paramagnetic at all but the lowest temperatures."]}, "run_times": {"this_property": ["Our DFT code, r²SCAN+U single point with density of states (34 atoms, 4×4×4 k-mesh, 8×8×8 k-mesh for the density of states, spin-polarised): 4.4 min on 16 vCPUs (AMD EPYC)."]}}